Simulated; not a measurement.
{"formula": "Mo2BC", "space_group": "Cmcm", "property": "the elastic constants, and the bulk, shear and Young's moduli", "method": {"name": "small strains, starting from the crystal as relaxed in r²SCAN", "program": "our DFT code", "run_in": "r²SCAN", "as_run": ["Our DFT code strained the relaxed crystal, in r²SCAN."], "in_general": "The cell is strained slightly along each independent direction, its atoms are relaxed, and the elastic constants are read from the stresses, in the ground state's own method and magnetic order. The moduli are Hill's means for a dense polycrystal at 0 K. They say how a perfect crystal gives at first, and nothing of when it yields or breaks. Our DFT code, VASP or ABINIT gives the forces and stresses, and our own scripts fit the constants to them. Outside our DFT code they also relax the atoms, and they correct VASP's stress for its cutoff."}, "notes": ["Our DFT code strained the relaxed crystal, in r²SCAN."], "structure": {"cell": {"a": 3.098, "b": 17.408, "c": 3.065}, "sites": [["Mo", "4c", 0, 0.0718, 0.25], ["Mo", "4c", 0, 0.3153, 0.25], ["B", "4c", 0, 0.4716, 0.25], ["C", "4c", 0, 0.1914, 0.25]], "relaxed_in": "r²SCAN", "starting_structure": "a calculated one from the Materials Project"}, "values": {"bulk_modulus_in_GPa": 333, "shear_modulus_in_GPa": 196, "Young's_modulus_in_GPa": 491}, "notes_on_the_results": {"notes": ["Elastic constants in GPa (atoms relaxed under strains of about 2%, x along a and y in the plane of a and b): C₁₁ = 557, C₁₂ = 212, C₁₃ = 220, C₂₂ = 581, C₂₃ = 204, C₃₃ = 587, C₄₄ = 179, C₅₅ = 266, C₆₆ = 183.", "A polycrystal, by Hill's mean: bulk modulus 333 GPa, shear modulus 196 GPa, Young's modulus 491 GPa, Poisson's ratio 0.25."]}, "run_times": {"this_calculation": ["Our DFT code, r²SCAN relaxation in a fixed cell for the elastic constants, 5 runs (8 atoms, 22×22×22 k-mesh, 5 steps): 2.6 to 6.5 min each on 16 vCPUs, summing to 22 min.", "Our DFT code, r²SCAN relaxation in a fixed cell for the elastic constants (8 atoms, 22×22×22 k-mesh, 6 steps): 2.7 min on one H100 GPU.", "Together these used 6.0 vCPU-hours and 2.7 min of an H100."]}}